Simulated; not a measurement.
{"formula": "Mg3WN4", "space_group": "Pmn2_1", "property": "point defect", "of": {"defect": "Co on Mg's site", "site": ["Mg", "4b", 0.2477, 0.3312, 0.4994]}, "method": {"name": "r²SCAN supercell at one k-point, searched from several starting structures in PBEsol, corrected for its size, and set against HSE06's band edges", "program": "VASP 6.6.1, with our DFT code for the band edges and the permittivity, and pydefect 0.10.1 for the correction", "known_error": "Twenty-nine levels of Ti to Cu, nearly all in tetrahedral semiconductors, were 0.2 eV from measured ones on average, but both in gaps of over 3.5 eV were 0.8 too high; formation energies were 0.5 eV off for Schottky and Frenkel pairs, nearly all in halides, and a like calculation of neutral oxygen vacancies was 0.8 eV off."}, "notes": ["The remaining notes are on the crystal's structure and ground state.", "The gap in r²SCAN is typically 20 to 30% too narrow, by our tests."], "caution": "Some of these results are doubtful; see the notes after them.", "values": {"host_band_gap_eV": 4.83, "stable_charges": [2, 1, 0, -1, -2], "transition_levels": [{"charges": "+2/+1", "above_valence_band_eV": 0.39, "below_conduction_band_eV": 4.44}, {"charges": "+1/0", "above_valence_band_eV": 1.43, "below_conduction_band_eV": 3.4}, {"charges": "0/-1", "above_valence_band_eV": 3.67, "below_conduction_band_eV": 1.16}, {"charges": "-1/-2", "above_valence_band_eV": 4.78, "below_conduction_band_eV": 0.05}], "formation_energy_with_fermi_level_at_valence_band_top_eV": {"+3": 0.27, "+2": -0.14, "+1": 0.25, "0": 1.68, "-1": 5.35, "-2": 10.12, "-3": 15.05}, "formation_energy_with_fermi_level_in_mid_gap_eV": 1.68, "growth_for_these_energies": {"favours_the_defect": "most", "chemical_potentials_from_elements_at_0_K_eV": {"Co": 0.0, "Mg": -1.12}, "in_equilibrium_with": ["elemental Co", "N₂ gas at 1000 K and 1 bar", "solid MgWN₂ (structure by analogy)"]}, "unpaired_electrons": {"+2": 5, "+1": 4, "0": 3, "-1": 2, "-2": 1}, "capture_of_a_carrier": {"charge_before": 1, "captures": "electron", "zero_phonon_line_eV": 3.4, "relaxation_energy_eV": 0.48, "mean_phonon_energy_meV": 82, "huang_rhys_factor": 5.9, "classical_barrier_to_nonradiative_capture_eV": 4.42, "emission_peak_if_radiative_eV": 2.92, "emission_width_at_300_K_eV": 0.49}}, "structure": {"cell": {"a": 6.734, "b": 5.821, "c": 5.243}, "sites": [["Mg", "2a", 0, 0.1622, 0], ["Mg", "4b", 0.2477, 0.3312, 0.4994], ["W", "2a", 0, 0.8295, 0.4911], ["N", "2a", 0, 0.1361, 0.5978], ["N", "2a", 0, 0.8271, 0.1378], ["N", "4b", 0.2308, 0.6772, 0.5986]], "relaxed_in": "r²SCAN", "starting_structure": "a calculated one from the Open Quantum Materials Database"}, "ground_state": {"method": "r²SCAN", "program": "our DFT code", "energy_above_hull_meV_per_atom": 0, "magnetic_order": "none"}, "notes_on_the_results": {"notes": ["Charges from +3 to −3 were calculated, in a supercell of 64 atoms whose images lie 10.3 Å apart. There, at one mean-value k-point, away from Γ, VASP relaxed 37 defect structures with PBEsol, and then, with r²SCAN, the best at each charge that the defect held. A relaxation stops, often at its first step in the second functional, once it is predicted to gain under 4 meV more in the first or 8 meV in the second, and that gain is counted. One that runs out of steps may have up to 50 meV left. The size correction (after Kumagai and Oba) uses a static permittivity of 8.0 to 9.9 by axis. Of two sites it is on the one that is lowest at a charge of +1, by 0.06 eV in PBEsol. Its other charges were started only there, and on another site its levels may differ.", "Aligned by the mean electrostatic potential, HSE06's valence-band top lies 0.54 eV below r²SCAN's, and its conduction-band bottom 0.21 eV above r²SCAN's, whose gap is 4.07 eV with the supercell's settings. These values leave out spin–orbit coupling, which narrows the ground state's gap by 0.06 eV. Unless it is said below, a deep level stays put while those edges move, so its depth changes by that edge's shift.", "At a charge of +1, with four unpaired electrons and 77% of the atoms' spin on one Co, it has 4 N at 1.96 Å, where Mg had 4 N at 2.06 to 2.11 Å. At a charge of 0, with three unpaired electrons and 88% of the atoms' spin on one Co, it has 4 N at 2.03 Å, where Mg had 4 N at 2.06 to 2.11 Å. At a charge of +2, with five unpaired electrons and 67% of the atoms' spin on one Co, it has 4 N at 1.91 Å, where Mg had 4 N at 2.06 to 2.11 Å. At a charge of −1, with two unpaired electrons and 94% of the atoms' spin on one Co, it has 4 N at 2.03 to 2.11 Å, where Mg had 4 N at 2.06 to 2.11 Å. At a charge of −2, with one unpaired electron and 83% of the atoms' spin on one Co, it has 3 N at 1.89 to 2.17 Å, where Mg had 4 N at 2.06 to 2.11 Å (of which 1 N is now 2.87 Å away), and lies 0.7 Å off the site.", "At a charge of −3 it or the atoms near it can rearrange, but the best such structure that was found misses being stable by 0.10 eV where it comes nearest: it has 2 N at 1.85 to 1.93 Å, where Mg had 4 N at 2.06 to 2.11 Å (of which 2 N are now 2.78 to 2.87 Å away), and lies 1.0 Å off the site.", "At a charge of +1 the defect can capture an electron from the conduction-band bottom, which frees 3.40 eV. The atoms then move, by 0.8 amu^½ Å in mass-weighted distance, and give 0.48 eV to phonons, so the emission peaks at 2.92 eV. Of that relaxation, 0.21 eV is the correction for the cell's size, mostly for the ions' polarisation beyond it. The motion and its forces are only those within the cell. By the forces that set off that motion, the phonons' mean energy is 82 meV, and so the Huang–Rhys factor is 5.9. That makes the band 0.47 eV wide at half its height in the cold, and 0.49 eV at 300 K. The two states' parabolas cross 4.4 eV up, which is the classical barrier to capture without light. Any error in HSE06's gap passes into these energies. Stiff modes rule the phonons' mean energy, so the Huang–Rhys factor is a lower bound. This isn't the light of a transition within Co's own d or f shells, which wasn't calculated. The electron is taken from its band's edge, though by this method it first traps itself in this crystal, by 0.37 eV, which would lower the zero-phonon line by as much. In our tests in GaN, this method's emission peaks were 0.15 to 0.9 eV too low.", "Where Co has a partly filled d or f shell, its levels are less sure, since r²SCAN misplaces such a shell. That near the conduction-band bottom, and at so high a charge, (−1/−2) may not lie in the gap at all, given the error of the correction for the cell's size.", "N₂ is taken as no richer than at 1000 K and 1 bar, and all else is at 0 K. With the Fermi level less than 0.07 eV above the valence-band top its energy is below zero, so it would form until it had pushed the Fermi level back.", "At a charge of +3, where it isn't stable, the last carriers may be the band's own, which only so small a cell holds near the defect. The size correction reaches 2.1 eV, so the energy at a charge of +3 and −3 is less sure. The level (+2/+1) lies inside r²SCAN's own valence band, and would leave the gap if it moved with that edge to HSE06's. The level (−1/−2) lies inside r²SCAN's own conduction band, and would leave the gap if it moved with that edge to HSE06's. By this method, the last electron at a charge of −2 is bound hardly more deeply, if at all, than one that traps itself in the perfect crystal, which gains 0.37 eV with its self-interaction avoided. So it may belong or pass to the host, and that charge may not be stable. Only the nearest neighbours are listed, so longer bonds may be left out. HSE06 often makes so wide a gap too narrow, by a few tenths of an eV or, in the widest, by over 2 eV, so levels may lie further from one edge or both than is given, and one just inside the true gap may be missed. The edges' error also passes into the formation energies of charged states, and of those with a shallow or localised carrier."]}, "run_times": {"this_property": ["Our DFT code, r²SCAN single point (16 atoms, 48 k-points): 9 s on 4 vCPUs (Intel Xeon 6975P-C).", "Our DFT code, HSE06 single point with band energies (16 atoms, 36 k-points, bands at 8 k-points): 68 s on 16 vCPUs (AMD EPYC).", "Our DFT code, r²SCAN single point with band energies (16 atoms, 108 k-points, bands at 4 k-points): 16 s on 4 vCPUs (Intel Xeon 6975P-C).", "Our DFT code, r²SCAN DFPT Γ-point phonons, permittivity and Born charges with their ground state (16 atoms, 48 k-points, further k-points of its own for the field's response): 95 s on 4 vCPUs (Intel Xeon Platinum 8488C).", "pydefect, finite-size charge corrections, 42 runs: 1 to 4 s each on 4 vCPUs, summing to 2.0 min.", "Its runs, timed or not, include those on the perfect crystal, and any on an element, but not those behind its hull of competing phases."]}}